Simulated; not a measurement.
{"step": "AlCpI* → Al(Cp)* + I*", "abbreviations": {"Cp": "cyclopentadienyl, C5H5"}, "face": "γ-TiAl(110)", "about": "Part of a network of reactions for the thermal atomic layer deposition of TiAl on itself. The slab was cut from the crystal at rev-vdW-DF2's lattice (a = 2.808, c = 4.064 Å), and is 8.4 Å thick, with its lowest 57% of atoms held and Al outermost. Its indices are those of the usual four-atom cell, whose a is √2 times that one. In rev-vdW-DF2 it had the lowest surface energy, by only 1 to 3%, of 8 endings of 5 low-index faces that aren't polar, each in its smallest cell, at chemical potentials midway between those of the film's equilibria with its two neighbouring solids. In rev-vdW-DF2's tests of this slab with Cl, CO and an adatom, a finer k-mesh than the energies' moved an energy of adsorption by up to 0.02 eV (1.3%), a wider cell (where the site was the same) by 0.02 eV (1.4%), and more held layers by 0.09 eV (6.0%), where the percentages are of those energies' mean size. The film is taken to be this form of the crystal, though it may grow in another, or be amorphous. The clean slab has no moment in rev-vdW-DF2, but r²SCAN+rVV10 has a magnetic state that is 5 meV an atom lower, which isn't used.", "method": "Plane-wave PAW DFT in our DFT code. rev-vdW-DF2 made the structures and vibrations, from starts that learned potentials proposed, and r²SCAN+rVV10, optB88-vdW and RPBE are single points on those structures. optB88-vdW is close kin to rev-vdW-DF2, so their agreement shows little, and RPBE has no dispersion, so it binds large fragments too weakly. A star marks what is adsorbed. Each fragment is alone in its cell on a clean face, where a film that grows is crowded and rough. Energies are electronic, with no zero-point energy unless they say so. The slab is Al48Ti36, with its lowest 48 atoms held, in a cell of 1.37 nm² by 25 Å, with a dipole correction. Its k-mesh is 2×2 shifted for structures and 3×3 for energies, which are extrapolated from a Gaussian smearing of 0.2 eV. Each energy had a search for lower electronic states. rev-vdW-DF2's also tested for a magnet, and the other methods have spin only where it found one. Wavenumbers are with the slab held still, so by the reduced mass the stretch of a bond to one of its atoms is too low, by up to about half where that atom is much the lighter. Reactants and products are each at their lowest found, and apart, from runs that aren't among those timed here. Atoms count as bonded within 1.22 times the sum of their covalent radii plus 0.1 Å, and hollows of different stacking aren't told apart.", "search": "The learned potential PET-MAD began 18 scans and 40 guesses with the bonds half made, and refined the lowest, which it also tried at 24 other places. Another learned potential climbed from 32 copies of the lowest tops. DFT tried 5 of the lowest paths, and a lower one may exist. Moves between sites and conformers are taken to be faster than the step. One calculator jumped between all these structures, which is the likely cause of any warning on its trajectory's energy.", "known_errors": ["Against 15 barriers of small molecules on Ru, Rh, Ir and NiAl, derived from measurements (three are those of functionals that match molecular beams, one of them RPBE), the mean absolute error was 0.41 eV (46% of the mean size) in rev-vdW-DF2, 0.50 (55%) in r²SCAN+rVV10, 0.35 (39%) in optB88-vdW and 0.16 (18%) in RPBE. On average rev-vdW-DF2 put the 7 from the gas 0.56 eV (77%) too low, the 5 splittings on the surface 0.29 eV (31%) too low and the 3 recombinations 0.28 eV (22%) too high. In rev-vdW-DF2, 29 differences between them of over 0.2 eV (0.87 on average) were 58% off, and 86% had the right sign. So rev-vdW-DF2 missed our pass mark (0.2 eV and 25%, with differences under 50% off and 85% right in sign). RPBE met it. Trends between faces are barely tested. No measured case had a halogen, a precursor or a large ligand, or was on Mo or a silicide.", "In all 26 whole reactions that were checked against tabulated enthalpies (of metal halides, carbonyls and RuO₄), all four methods put the way from the gaseous precursor to the film too far uphill, by a mean 1.6 to 1.9 eV a molecule (47% to 57% of the mean size). Their spread doesn't show this error, and how it's shared among the steps is unknown.", "A random 162 steps were searched again on PET-MAD alone, about three times as hard and from another seed. In rev-vdW-DF2 its top was over 0.1 eV lower (about 14% of a typical barrier) in 24, and that much higher in 11. Only 10 of the lower ones were converged saddles that lead to the products, and those were at most 0.5 eV lower.", "As a test of the program alone, VASP made r²SCAN+rVV10 single points on the same structures for 1099 steps of smaller fragments without spin. Its barriers differed from our DFT code's by a mean 0.004 eV (0.6% of their mean size), and by at most 0.03."], "outcome": "The top is a saddle that was converged on DFT's forces, with a negative curvature along its mode. DFT relaxations from its two sides gave the structures before and after it. Those could stop at 0.05 eV/Å, so either may be a shelf and no true minimum.", "top_above_the_reactants_eV": {"rev-vdW-DF2": 0.07, "r²SCAN+rVV10": 0.09, "optB88-vdW": 0.07, "RPBE": 0.08, "range": "0.02 eV, of values near zero (0.02 eV without RPBE)"}, "reaction_energy_eV": {"rev-vdW-DF2": 0.1, "r²SCAN+rVV10": 0.03, "optB88-vdW": 0.13, "RPBE": -0.08, "range": "0.21 eV, of values near zero (0.10 eV without RPBE)", "signs": "differ, but only by RPBE's"}, "rates": {"about": "By transition-state theory, at kT/h over the highest in free energy of the top and the two sides, with no tunnelling, diffusion or count of equivalent paths. Where two fragments meet, a constant is per site, and is to be multiplied by both coverages. The adsorbate's atoms vibrate harmonically on a rigid slab, with imaginary modes and those under 50 cm⁻¹ raised to that, which understates the entropy of what is loosely bound.", "°C": [200, 300, 400], "forward": {"rev-vdW-DF2_zero_point_change_to_the_top_eV": 0.0, "rev-vdW-DF2_prefactor_over_the_top_at_300_°C_per_s": "2.1e+12", "log10_rate_constant_per_s": {"rev-vdW-DF2": [11.6, 11.8, 11.9], "r²SCAN+rVV10": [11.4, 11.6, 11.7], "optB88-vdW": [11.7, 11.8, 11.9], "RPBE": [11.5, 11.7, 11.8], "range": [0.3, 0.2, 0.2], "range_without_RPBE": [0.3, 0.2, 0.2]}}, "backward": {"rev-vdW-DF2_zero_point_change_to_the_top_eV": -0.02, "rev-vdW-DF2_prefactor_over_the_top_at_300_°C_per_s": "7.9e+11", "log10_rate_constant_per_s": {"rev-vdW-DF2": [12.5, 12.4, 12.3], "r²SCAN+rVV10": [11.5, 11.6, 11.7], "optB88-vdW": [12.7, 12.6, 12.5], "RPBE": [10.4, 10.6, 10.8], "range": [2.3, 2.0, 1.7], "range_without_RPBE": [1.2, 1.0, 0.8]}}}, "in_rev-vdW-DF2": {"apart": {"AlCpI*": "Al to 4 Al and 1 Ti; I to 1 Al", "Al(Cp)*": "Al to 4 Al and 1 Ti", "I*": "I to 2 Al"}, "along_the_path": {"before": {"eV_against_the_top_on_the_structures_mesh": -0.06, "parting_Al1–I12_Å": 2.9, "bonded": "Al to 4 Al and 1 Ti; I to 1 Al"}, "top": {"eV_against_the_top_on_the_structures_mesh": 0.0, "parting_Al1–I12_Å": 3.33, "bonded": "Al to 4 Al and 1 Ti; I to 2 Al"}, "after": {"eV_against_the_top_on_the_structures_mesh": -0.01, "parting_Al1–I12_Å": 3.79, "bonded": "Al to 4 Al and 1 Ti; I to 2 Al"}}, "at_the_top": {"bonds_to_the_slab_Å": {"Al1–Ti(s)": [2.53], "Al1–Al(s)": [2.76, 2.8, 2.87, 2.9], "I12–Al(s)": [2.8, 3.18]}, "own_bonds_Å": {"Al1–C4": 2.07, "C2–C4": 1.46, "C4–C6": 1.45, "C6–C8": 1.4, "C2–C10": 1.39, "C8–C10": 1.43}, "bader_charge_e": -0.93, "bader_charges_e": {"Al1": 0.46, "C2": -0.13, "C4": -0.51, "C6": -0.11, "C8": -0.15, "C10": -0.08, "I12": -0.68}, "work_function_eV": {"clean": 4.29, "with_it": 4.23}, "d_band_centre_of_the_bonded_atoms_when_clean_eV": 1.13, "largest_move_of_a_slab_atom_Å": 0.18, "wavenumbers_cm-1": "19i 26 44 76 81 90 110 112 173 198 211 421 581 629 739 755 760 818 819 858 881 973 985 1046 1058 1099 1233 1302 1366 1396 1454 3079 3111 3124 3130 3140", "structure_Å": "Al1 0.00 0.00 1.23; C2 -1.52 -0.71 3.17; H3 -1.26 -1.75 3.39; C4 -0.59 0.40 3.17; H5 0.35 0.41 3.74; C6 -1.38 1.59 2.91; H7 -0.99 2.60 2.89; C8 -2.70 1.19 2.70; H9 -3.54 1.86 2.51; C10 -2.79 -0.22 2.87; H11 -3.70 -0.82 2.77; I12 1.98 -2.28 2.64; Ti(s) -0.08 0.14 -1.30; Al(s) 2.18 -1.24 0.06; Al(s) -2.18 -1.28 0.01; Al(s) 2.08 1.54 0.00; Al(s) -2.16 1.55 0.05; Al(s) 2.03 -4.07 0.02"}}, "notes": ["In rev-vdW-DF2, optB88-vdW the top lies below the reactants or the products, so the barrier is only the rise to the higher of those."], "run_times": ["a search for a fragment's poses with the learned potential PET-MAD (96 atoms): 1,572 s on 16 vCPUs (Intel Xeon).", "a search for a step's saddles with the learned potential PET-MAD (96 atoms): 2,026 s on 16 vCPUs (Intel Xeon).", "rev-vdW-DF2 search for a saddle and its ends in our DFT code, with the learned potential PET-MAD choosing the steps, 2 runs (96 atoms): 990 to 1,864 s each on 16 vCPUs (Intel Xeon).", "rev-vdW-DF2 relaxation of a slab in our DFT code (84 atoms): 24 s on 16 vCPUs (AMD EPYC).", "rev-vdW-DF2 single point on a slab in our DFT code, with a search for lower electronic states, 3 runs (84 to 96 atoms): 22 to 588 s each on 16 vCPUs (AMD EPYC, Intel Xeon).", "r²SCAN+rVV10 single point on a slab in our DFT code, with a search for lower electronic states, 2 runs (84 to 96 atoms): 85 to 160 s each on 16 vCPUs (AMD EPYC).", "optB88-vdW single point on a slab in our DFT code, with a search for lower electronic states, 2 runs (84 to 96 atoms): 35 to 83 s each on 16 vCPUs (AMD EPYC, Intel Xeon).", "RPBE single point on a slab in our DFT code, with a search for lower electronic states, 2 runs (84 to 96 atoms): 26 to 58 s each on 16 vCPUs (AMD EPYC, Intel Xeon).", "searches for saddles and their ends with a learned potential, and not DFT (96 atoms): 31 s on one shared H100.", "rev-vdW-DF2 force constants of an adsorbate by finite differences in our DFT code, 2 runs (96 atoms): 623 to 724 s each on 16 vCPUs (AMD EPYC, Intel Xeon)."]}